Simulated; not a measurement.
{"formula": "C5H15NO7P2", "space_group": "P-1", "property": "effective masses", "method": {"name": "r²SCAN+rVV10 without spin–orbit coupling or phonons, as the bare bands' conductivity masses, averaged over each edge's carriers at 300 K", "program": "The DFT code and BoltzTraP2 26.3.1"}, "notes": ["A carrier's mass is the harmonic mean over directions.", "The distance to the next band is the least at one k-point, among the states within 0.1 eV of the edge.", "Coordinates of k are in the reciprocal axes of the conventional cell.", "The remaining notes are on the crystal's structure and ground state.", "In a crystal of molecules, the gap in r²SCAN+rVV10 was typically 35 to 45% narrower than by G₀W₀ in our tests."], "caution": "Some of these results are doubtful; see the notes after them.", "values": {"electron_mass_mₑ": 1.2, "electron_masses_by_direction_mₑ": {"at 14° from [110]": 0.84, "at 5° from [011]": 1.4, "at 13° from [1−11]": 1.7}, "electron_density_of_states_mass_mₑ": 1.2, "effective_density_of_conduction_states_at_300_K_per_cm3": 3.4e+19, "conduction_bottom_at": "Γ", "distance_to_the_next_conduction_band_eV": 0.42, "hole_mass_mₑ": 13, "hole_masses_by_direction_mₑ": {"at 4° from [101]": 8.1, "at 21° from the normal to the ac plane": 14, "at 29° from [11−1]": 22}, "hole_density_of_states_mass_mₑ": 12, "effective_density_of_valence_states_at_300_K_per_cm3": 1.1e+21, "valence_top_at": "near k = (0.37, 0.04, 0.38)", "distance_to_the_next_valence_band_eV": 0.0}, "structure": {"cell": {"a": 7.049, "b": 7.522, "c": 9.993, "alpha": 98.94, "beta": 98.02, "gamma": 100.46}, "sites": [["C", "2i", 0.0367, 0.3611, 0.1737], ["C", "2i", 0.0625, 0.1392, 0.3451], ["C", "2i", 0.2401, 0.1075, 0.4384], ["C", "2i", 0.3619, 0.2985, 0.2855], ["C", "2i", 0.4127, 0.1502, 0.3622], ["H", "2i", -0.0161, 0.2322, 0.3977], ["H", "2i", 0.0404, 0.9874, 0.7038], ["H", "2i", 0.0692, 0.798, 0.133], ["H", "2i", 0.1308, 0.4271, 0.1089], ["H", "2i", 0.1389, 0.1208, 0.1515], ["H", "2i", 0.186, 0.5524, 0.5565], ["H", "2i", 0.2161, 0.9664, 0.4563], ["H", "2i", 0.2465, 0.2828, 0.886], ["H", "2i", 0.2664, 0.2011, 0.5373], ["H", "2i", 0.3141, 0.048, 0.9046], ["H", "2i", 0.3777, 0.4302, 0.3533], ["H", "2i", 0.4352, 0.3157, 0.1984], ["H", "2i", 0.4226, 0.0293, 0.2892], ["H", "2i", 0.4645, 0.2972, 0.9668], ["H", "2i", 0.4476, 0.8024, 0.5683], ["P", "2i", 0.0037, 0.4481, 0.6998], ["P", "2i", 0.1916, 0.7599, 0.9426], ["O", "2i", 0.0367, 0.3004, 0.7814], ["O", "2i", 0.1259, 0.8778, 0.0654], ["O", "2i", 0.1661, 0.6035, 0.4173], ["O", "2i", 0.2018, 0.5193, 0.6522], ["O", "2i", 0.3019, 0.8995, 0.8688], ["O", "2i", 0.2977, 0.6189, 0.9861], ["O", "2i", 0.3274, 0.2259, 0.9483], ["N", "2i", 0.1446, 0.2273, 0.2319]], "relaxed_in": "r²SCAN+rVV10", "starting_structure": "a measured one from the Crystallography Open Database"}, "ground_state": {"method": "r²SCAN+rVV10", "program": "dft", "energy_above_hull_meV_per_atom": 106, "magnetic_order": "none"}, "notes_on_the_results": {"notes": ["HSE06 puts the valence top at zone-boundary point k = (0.5, 0, −0.5), so the holes' masses may differ from these."], "on_the_method": {"known_error": "We have no test on crystals of molecules or on bands as narrow as its holes', whose masses depend strongly on the functional, and whose real carriers often hop as small polarons."}}, "run_times": {"this_property": ["r²SCAN+rVV10 single point with band energies, 6 runs (60 atoms, 24 k-points): from 7 s (bands at 1 k-point) to 78 s (bands at 320 k-points) on 16 vCPUs, summing to 4.0 min.", "BoltzTraP2, band interpolation and Boltzmann transport (60 atoms, 8 bands, 472 irreducible k-points): 9 s on 4 vCPUs (AMD EPYC).", "Together these used 65 vCPU-minutes."]}}